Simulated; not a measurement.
{"formula": "CaCd2As2", "space_group": "P-3m1", "property": "Seebeck coefficient against doping and temperature", "of": {"carriers": "electrons"}, "method": {"name": "Boltzmann equation at a constant relaxation time, on r²SCAN's bands with spin–orbit coupling", "program": "The DFT code and BoltzTraP2 26.3.1", "known_error": "In our tests on 18 doped crystals with gaps under 1 eV in r²SCAN, it missed 76 measured coefficients by 24 μV/K in the median, and nine in ten by under 100."}, "notes": ["BoltzTraP2 interpolated the bands from 209 k-points that symmetry leaves distinct, and misses further points near the edges by about 1 meV.", "Each mass is that of one parabolic band with as many electrons and the same conductivity or Seebeck coefficient. Those are of the electrons alone, and count the undoped crystal's own among them.", "The values without an axis are for grains of all orientations side by side.", "While one sign of carrier conducts, the coefficient depends on how the relaxation time changes with energy, and not on its length. The second set of values has scattering in proportion to the density of states, which in doped crystals missed measurements by more, nearly always falling short, and sometimes had the wrong sign.", "Doping only moves the Fermi level in the static crystal's bands, which is crude at 10²¹ per cm³. Phonon drag and polarons are left out, and whether the crystal can be so doped or so heated isn't calculated."], "caution": "Some of these results are doubtful; see the notes after them.", "structure": {"cell": {"a": 4.408, "c": 7.197}, "sites": [["Ca", "1a", 0, 0, 0], ["Cd", "2d", "1/3", "2/3", 0.3661], ["As", "2d", "1/3", "2/3", 0.7625]], "relaxed_in": "r²SCAN", "starting_structure": "a measured one from the Crystallography Open Database"}, "values": {"net_doping_per_cm3": [1e+18, 1e+19, 1e+20, 1e+21], "seebeck_coefficient_microvolt_per_K": {"300 K": [-205, -87, -45, null], "600 K": [-331, -176, -88, null], "900 K": [-400, -251, -131, null]}, "seebeck_coefficient_with_scattering_by_density_of_states_microvolt_per_K": {"300 K": [-137, -17, -10, null], "600 K": [-228, -66, -17, null], "900 K": [-292, -121, -27, null]}, "seebeck_coefficient_by_axis_microvolt_per_K": {"a": {"300 K": [-209, -92, -45, null], "600 K": [-338, -182, -86, null], "900 K": [-411, -255, -128, null]}, "c": {"300 K": [-182, -47, -64, null], "600 K": [-277, -117, -128, null], "900 K": [-293, -212, -181, null]}}, "conductivity_over_relaxation_time_1e18_per_ohm_m_s": {"300 K": [0.27, 2.1, 14, null], "600 K": [0.22, 1.9, 13, null], "900 K": [0.2, 1.7, 12, null]}, "conductivity_over_relaxation_time_by_axis_1e18_per_ohm_m_s": {"a": {"300 K": [0.35, 2.9, 20, null], "600 K": [0.29, 2.6, 19, null], "900 K": [0.26, 2.3, 18, null]}, "c": {"300 K": [0.13, 0.67, 1.6, null], "600 K": [0.078, 0.51, 2.1, null], "900 K": [0.056, 0.4, 2.4, null]}}, "undoped_seebeck_coefficient_microvolt_per_K": {"600 K": -394, "900 K": -266}, "undoped_seebeck_coefficient_with_scattering_by_density_of_states_microvolt_per_K": {"600 K": -565, "900 K": -380}, "undoped_seebeck_coefficient_by_axis_microvolt_per_K": {"a": {"600 K": -464, "900 K": -337}, "c": {"600 K": -29, "900 K": 136}}, "undoped_conductivity_over_relaxation_time_1e18_per_ohm_m_s": {"600 K": 0.0035, "900 K": 0.064}, "undoped_conductivity_over_relaxation_time_by_axis_1e18_per_ohm_m_s": {"a": {"600 K": 0.0044, "900 K": 0.081}, "c": {"600 K": 0.0017, "900 K": 0.029}}, "undoped_carriers_of_each_sign_per_cm3": {"600 K": 1.2e+16, "900 K": 2.8e+17}, "fermi_level_above_the_conduction_band_bottom_eV": {"300 K": [0.02, 0.14, 0.35, null], "600 K": [-0.05, 0.1, 0.33, null], "900 K": [-0.15, 0.04, 0.3, null]}, "conductivity_mass_in_electron_masses": {"300 K": [0.1, 0.13, 0.2, null], "600 K": [0.13, 0.15, 0.21, null], "900 K": [0.16, 0.17, 0.23, null]}, "seebeck_mass_in_electron_masses": {"300 K": [0.1, 0.14, 0.33, null], "600 K": [0.14, 0.18, 0.33, null], "900 K": [0.2, 0.23, 0.36, null]}, "highest_power_factor_over_relaxation_time_1e10_W_per_m_K2_s": {"300 K": 3.0, "600 K": 11, "900 K": 31}, "doping_at_that_power_factor_per_cm3": {"300 K": 7e+19, "600 K": 3e+20, "900 K": 3e+20}, "seebeck_coefficient_at_that_power_factor_microvolt_per_K": {"300 K": -54, "600 K": -62, "900 K": -97}, "with_a_coefficient_of_at_least_100_microvolt_per_K": {"highest_power_factor_over_relaxation_time_1e10_W_per_m_K2_s": {"300 K": 1.5, "600 K": 10, "900 K": 28}, "doping_at_that_power_factor_per_cm3": {"300 K": 6e+18, "600 K": 7e+19, "900 K": 3e+20}, "seebeck_coefficient_at_that_power_factor_microvolt_per_K": {"300 K": -101, "600 K": -101, "900 K": -100}}, "gap_of_these_bands_eV": 0.68}, "ground_state": {"method": "r²SCAN", "program": "dft", "energy_above_hull_meV_per_atom": 0, "magnetic_order": "none"}, "notes_on_the_results": {"notes": ["The undoped crystal's own electrons and holes change the coefficient by 10 μV/K or more up to 10¹⁸ per cm³ at 900 K, and the second set's often at heavier doping and lower temperature too. Those values hang on the gap, and on giving electrons and holes the same relaxation time. r²SCAN usually makes a gap too narrow. HSE06 gives these bands a gap of 0.87 eV.", "The bands have a gap of 0.68 eV, against a gap of 0.77 eV without spin–orbit coupling.", "Within 0.3 eV of their bottom, the conduction bands have minima at Γ (one valley).", "The undoped values hang on the gap, and the coefficient above all on the assumption that electrons and holes have the same relaxation time. At 600 K they hold only for a perfect crystal, since a real one's defects can outnumber so few carriers. At 300 K the gap is too wide for the sums to give them.", "A null Seebeck coefficient at one doping is where the Fermi level would lie over 0.5 eV beyond the gap, which wasn't calculated.", "The highest power factor is sought among the dopings of 10¹⁷ to 10²¹ per cm³ that give the coefficient the carriers' own sign, and leave the Fermi level within 0.5 eV of the gap. At 600 and 900 K it is still rising at one of those limits. At 300, 600 and 900 K its coefficient is under 100 μV/K in size, so the carriers' own conduction of heat would leave a poor thermoelectric.", "The remaining notes are on the crystal's structure and ground state.", "At its size, the gap in r²SCAN is typically 20 to 40% too narrow, by our tests, and can be under half the real one."]}, "run_times": {"this_property": ["r²SCAN+SOC single point with band energies, 3 runs (5 atoms, 196 k-points): from 9 s (bands at 54 k-points) to 10 s (bands at 71 k-points) on 16 vCPUs (AMD EPYC), summing to 29 s.", "r²SCAN+SOC single point with band energies (5 atoms, 196 k-points, bands at 20 k-points): 20 s on 4 vCPUs (AMD EPYC).", "BoltzTraP2, band interpolation and Boltzmann transport (5 atoms, 6 bands, 209 irreducible k-points): 18 s on 4 vCPUs (AMD EPYC).", "BoltzTraP2, band interpolation and search for valleys (5 atoms, 6 bands, 209 irreducible k-points): 16 s on 4 vCPUs (AMD EPYC).", "Together these used 11 vCPU-minutes."]}}